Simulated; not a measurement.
{"title": "Br* + H* → HBr(g), at neighbouring atoms of two dimers in one row (Si–Br and Ge–H) on Si(001)-2×1", "sort": "recombinative desorption", "process": "epitaxy on Si from the vapour, or its doping, pretreatment or contamination", "equation": "Br* + H* → HBr(g)", "surface": "Si(001)-2×1: rows of dimers, eight to a cell. It is clean but for the reacting site. The site is neighbouring atoms of two dimers in one row (Si and Ge), of which the first bears Br and the second H. In the equation, * marks a group on the surface.", "series": [{"series": "recombinative desorption, as the reaction changes (crystal: Si; face: (001)-2×1; cover of the other sites: none; site: neighbouring atoms of two dimers in one row; site's atoms: Si and Ge)", "what_changes": "the reaction", "here": "Br* + H* → HBr(g), at neighbouring atoms of two dimers in one row (Si–Br and Ge–H)"}, {"series": "recombinative desorption, as the site's atoms change (reaction: Br* + H* → HBr(g); crystal: Si; face: (001)-2×1; cover of the other sites: none; site: neighbouring atoms of two dimers in one row)", "what_changes": "the site's atoms", "here": "at neighbouring atoms of two dimers in one row (Si–Br and Ge–H)"}, {"series": "recombinative desorption, as the site changes (reaction: Br* + H* → HBr(g); crystal: Si; face: (001)-2×1; cover of the other sites: none; site's atoms: Si and Ge)", "what_changes": "the site", "here": "at neighbouring atoms of two dimers in one row (Si–Br and Ge–H)"}, {"series": "recombinative desorption, as the cover of the other sites changes (reaction: Br* + H* → HBr(g); crystal: Si; face: (001)-2×1; at neighbouring atoms of two dimers in one row (Si–Br and Ge–H))", "what_changes": "the cover of the other sites", "here": "none"}], "method": {"slab": "The slab has 7 atomic layers, and was built at the bulk's r²SCAN+rVV10 lattice constants. Its lowest two layers are held, as is the underside's ending of H. The top's reconstruction and cover were chosen, and weren't tested against others. For this record DFT relaxed all but the 64 held atoms of the slab's 146 (GeSi₁₁₁H₃₃Br), in a periodic cell of 15.37 by 15.37 Å at 90° (2.36 nm²) that is 25 Å high.", "dft": "Plane-wave PAW DFT in our DFT code, with a cutoff of 510 eV (around which the plane waves fade out), the single k-point (0.25, 0.25), Gaussian smearing of 0.02 eV and a dipole correction. Each gas is one molecule in a box, at the same cutoff. Structures were converged on r²SCAN+rVV10's own forces, to 0.03 eV/Å unless a doubt says otherwise, by our optimiser, in which a learned potential only chooses the next point. Each energy is then a single point with a search for lower electronic states, magnetic ones included. The values in HSE06-D3(BJ), rev-vdW-DF2 and RPBE are such single points on r²SCAN+rVV10's structures, and not those methods' own minima or saddles. RPBE has no dispersion term, so can put a state that dispersion binds, as it does a large adsorbed molecule, far too high.", "search": "Paths were searched with the potential PET-MAD (PET-MAD-S 1.6, learned from r²SCAN without spin), with D3(BJ) added. From 1 choice of reacting atoms it relaxed 80 poses with the bonds half made, tried to climb from 1 of them to saddles, and drove the bonds from 10 other starts, and found 10 paths, repeats included. One of the lowest paths was then tried in DFT. A lower path, or another reaction altogether, may exist.", "zero_point_terms": "They are harmonic, from the vibrations of 9 atoms at and around the reacting bonds, with all the others held. Each is for r²SCAN+rVV10's own states, and needn't suit a method whose value is between others."}, "known_errors": ["This sort of step missed our check against measurements. Against 6 measured barriers to the desorption of H₂ from Si, Ge and diamond, and of HCl and HBr from Ge, with zero-point terms added and the lowest of our mechanisms for each, r²SCAN+rVV10 was off by 0.33 eV on average (15% of their mean size), and too high in 4. On the same structures the error was 0.34 eV (15%) in HSE06-D3(BJ), 0.43 eV (19%) in rev-vdW-DF2, 0.49 eV (21%) in RPBE. Of 8 differences over 0.3 eV between those cases, r²SCAN+rVV10 had the right sign in 8, and was off by 0.63 eV (39%) on average. Most of the references rest on desorption peaks with an assumed prefactor, and are uncertain by about 15%. The largest misses, on diamond, are each for one mechanism. ", "In 94 random steps of this kind, a second search with two to four times the tries found a path more than 0.1 eV lower, or one with no barrier, in 6, where barriers averaged 1.0 eV. Six slower ones hadn't ended, and neither search can find a mechanism that wasn't among its routes.", "On our structures, mostly of non-metals, VASP's single points repeated 133 of r²SCAN+rVV10's barriers to 0.008 eV on average (1% of their mean size), and 159 reaction energies to 0.012 eV (1%). A finer k-mesh moved such values by under 0.01 eV on average (under 1%), and by 0.17 eV at most.", "Energies are electronic ones, extrapolated to no smearing, with no zero-point, thermal or entropy terms and no spin–orbit coupling. They hold for this slab and coverage, and the slab's size wasn't varied for this case."], "doubts": ["Some of these results are doubtful; see the notes after them."], "reacting_bonds": {"site_and_mechanism": "the two groups join and leave", "bonds_to_form": ["Br146–H145"], "bonds_to_break": ["Ge15–H145"], "bonds_free_to_break_or_stay": ["Si11–Br146"]}, "outcome": "No saddle was found. The atoms were dragged into the product's bonding, and fell out of it when they were let go. So as far as it was followed, the step needs only the rise to the products apart. The rest of the way to the gas wasn't calculated.", "values": [{"quantity": "rise with no saddle", "definition": "The energy of the products apart less that of the surface before the step. r²SCAN+rVV10 found no saddle on the way. The other methods didn't test for one.", "eV": {"r²SCAN+rVV10": 2.42, "HSE06-D3(BJ)": 2.36, "rev-vdW-DF2": 1.92, "RPBE": 1.55}, "agreement": "The slab's 3 methods with dispersion span 0.50 eV, or 21% of r²SCAN+rVV10's value.", "zero_point_term_to_add_eV": {"r²SCAN+rVV10": -0.08}}, {"quantity": "reaction energy", "definition": "The energy of the products apart less that of the surface before the step. It's negative where the step releases energy. The surface after is the lowest of 3 relaxed forms.", "eV": {"r²SCAN+rVV10": 2.42, "HSE06-D3(BJ)": 2.36, "rev-vdW-DF2": 1.92, "RPBE": 1.55}, "agreement": "The slab's 3 methods with dispersion agree on the sign, and span 0.50 eV, or 21% of r²SCAN+rVV10's value. RPBE, without dispersion, has the same sign as r²SCAN+rVV10.", "zero_point_term_to_add_eV": {"r²SCAN+rVV10": -0.08}}], "notes": ["HSE06-D3(BJ)'s values are less sure, since the program warned of the surface before the step and the surface after the step (dispersion reference change)."], "states": {"about": "All of these are r²SCAN+rVV10's, unless a key names another method. An atom's number is its place in the cell, and a bonded neighbour is any atom within about 1.3 times the sum of the covalent radii, which at a saddle can be a mere contact. Energies count from the surface before the step, with any arriving gas far away. Stiff vibrations are the harmonic ones above 1300 cm⁻¹, of the atoms around the reacting bonds alone. Bader's charges are left out where their basins were doubtful, and on a slab with covalent bonds between like atoms, where their signs can mislead. Löwdin's are on another scale, and are too positive by the electrons that their orbitals miss, as their mean shows. Atoms' moments are Hirshfeld's. A slab's gap and edges are those of the whole thin slab at its k-points, surface states and underside included, so they aren't the material's own. Those points omit Γ, so they can overstate even the slab's gap, and serve only to compare states. Where a molecule has no bound empty level, its LUMO is a state of its box. The dipole is the whole cell's, and is positive where its positive end is on top.", "in_order": [{"state": "the surface before the step", "is": "a minimum", "energy_eV": 0.0, "lengths_Å": {"Br146–H145": 3.9, "Ge15–H145": 1.53, "Si11–Br146": 2.25}, "stiff_vibrations_per_cm": [2085], "bonded_neighbours_Å": {"Si11": "Br146 2.25, Si27 2.34, Si23 2.35, Si12 2.40", "Ge15": "H145 1.53, Si31 2.40, Si27 2.40, Si16 2.44", "H145": "Ge15 1.53", "Br146": "Si11 2.25"}, "loewdin_charges_e": {"Si11": 0.3, "Ge15": 0.06, "H145": 0.0, "Br146": -0.19, "mean of all atoms": 0.04}, "moments_muB": {"cell": 0.0, "Si16": -0.57, "Si12": 0.55}, "gap_eV": {"r²SCAN+rVV10": 0.59, "HSE06-D3(BJ)": 0.95}, "band_edges_from_the_vacuum_eV": {"r²SCAN+rVV10": {"highest_filled": -5.31, "lowest_empty": -4.72}, "HSE06-D3(BJ)": {"highest_filled": -5.46, "lowest_empty": -4.51}}, "dipole_e_Å": -0.33}, {"state": "the path's start", "is": "a minimum", "energy_eV": 0.0, "lengths_Å": {"Br146–H145": 3.91, "Ge15–H145": 1.53, "Si11–Br146": 2.25}}, {"state": "the path's end", "is": "no minimum, but the point to which the atoms were dragged", "energy_eV": 2.27, "lengths_Å": {"Br146–H145": 1.42, "Ge15–H145": 3.58, "Si11–Br146": 4.22}}, {"state": "the surface after the step", "is": "a minimum", "bonded_neighbours_Å": {"Si11": "Si27 2.32, Si23 2.33, Si12 2.34", "Ge15": "Si16 2.45, Si31 2.47, Si27 2.47"}, "loewdin_charges_e": {"Si11": 0.24, "Ge15": -0.16, "mean of all atoms": 0.04}, "gap_eV": {"r²SCAN+rVV10": 0.59, "HSE06-D3(BJ)": 0.97}, "band_edges_from_the_vacuum_eV": {"r²SCAN+rVV10": {"highest_filled": -5.33, "lowest_empty": -4.74}, "HSE06-D3(BJ)": {"highest_filled": -5.49, "lowest_empty": -4.53}}, "dipole_e_Å": -0.3}, {"state": "the leaving gas", "is": "a molecule of HBr", "lengths_Å": {"Br146–H145": 1.42}, "stiff_vibrations_per_cm": [2638], "bonded_neighbours_Å": {"H145": "Br146 1.42", "Br146": "H145 1.42"}, "loewdin_charges_e": {"H145": 0.22, "Br146": -0.14, "mean of all atoms": 0.04}, "homo_lumo_gap_eV": {"r²SCAN+rVV10": 6.8, "HSE06-D3(BJ)": 7.31}}]}, "structures": {"about": "Positions in Å of the reacting groups and the atoms that hold them, with the vacuum along +z. The slab is periodic in its plane, so two bonded atoms may be printed a cell apart. The minima and saddles are r²SCAN+rVV10's.", "the path's start": "Si11 8.37 7.66 14.94; Si12 10.77 7.69 14.93; Ge15 8.42 11.53 15.04; Si16 10.86 11.55 14.94; Si23 7.80 5.69 13.80; Si27 7.78 9.60 13.76; Si31 7.78 13.45 13.75; H145 7.86 11.55 16.46; Br146 7.54 7.70 17.03", "the surface after the step": "Si11 8.67 7.69 14.52; Si12 10.89 7.69 15.25; Ge15 8.27 11.53 15.41; Si16 10.57 11.53 14.56; Si23 7.79 5.65 13.80; Si27 7.78 9.71 13.81; Si31 7.78 13.35 13.81"}, "notes_on_the_results": {"doubts": ["A further relaxation, which began with an unpaired electron on each lone dangling bond, lowered the surface before the step by 0.17 eV in r²SCAN+rVV10, and the values use that form. The way to it wasn't calculated, and any other state with two such bonds may be too high by about as much."]}, "run_times": ["relaxations with the learned potential PET-MAD and D3(BJ) (146 atoms): 78 s on 8 vCPUs (AMD EPYC).", "r²SCAN+rVV10 relaxation in our DFT code, with the learned potential PET-MAD choosing the steps, 10 runs (144 to 148 atoms): 77 to 412 s each on 16 vCPUs (AMD EPYC, Intel Xeon).", "r²SCAN+rVV10 single point in our DFT code, with a search for lower electronic states, 12 runs (144 to 146 atoms): 192 to 567 s each on 16 vCPUs (AMD EPYC).", "search for the step's paths with the learned potential PET-MAD and D3(BJ) (146 atoms): 831 s on 16 vCPUs (AMD EPYC).", "r²SCAN+rVV10 search for saddles and their ends in our DFT code, with the learned potential PET-MAD choosing the steps (146 atoms): 4,399 s on 16 vCPUs (AMD EPYC).", "r²SCAN+rVV10 relaxation of a molecule in our DFT code, with the learned potential PET-MAD choosing the steps (2 atoms): 23 s on 8 vCPUs (AMD EPYC).", "r²SCAN+rVV10 single point of a molecule in our DFT code, with a search for lower electronic states (2 atoms): 37 s on 8 vCPUs (AMD EPYC).", "rev-vdW-DF2 single point of a molecule in our DFT code, with a search for lower electronic states (2 atoms): 19 s on 8 vCPUs (AMD EPYC).", "RPBE single point of a molecule in our DFT code, with a search for lower electronic states (2 atoms): 14 s on 8 vCPUs (Intel Xeon).", "HSE06-D3(BJ) single point of a molecule in our DFT code, with a search for lower electronic states (2 atoms): 17 s on 8 vCPUs (AMD EPYC).", "rev-vdW-DF2 single point in our DFT code, with a search for lower electronic states, 2 runs (144 to 146 atoms): 60 to 204 s each on 16 vCPUs (AMD EPYC, Intel Xeon).", "RPBE single point in our DFT code, with a search for lower electronic states, 2 runs (144 to 146 atoms): 47 to 229 s each on 16 vCPUs (AMD EPYC, Intel Xeon).", "HSE06-D3(BJ) single point in our DFT code, with a search for lower electronic states, 2 runs (144 to 146 atoms): 672 to 993 s each on 16 vCPUs (AMD EPYC).", "r²SCAN+rVV10 force constants by finite differences in our DFT code, 2 runs (144 to 146 atoms): 610 to 3,095 s each on 16 vCPUs (AMD EPYC, Intel Xeon).", "r²SCAN+rVV10 force constants by finite differences in our DFT code (2 atoms): 42 s on 8 vCPUs (Intel Xeon)."]}